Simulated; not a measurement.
{"formula": "BaVWO6", "space_group": "C2", "property": "electronic permittivity and Born charges", "method": {"name": "HSE06 perturbation theory, with the ions held, on the structure from r²SCAN+U (U = 1 eV on V and 3 eV on W), in its magnetic order", "program": "dft", "known_error": "In our tests of HSE06 on 15 magnetic insulators, beside four in which it gave no value or didn't finish, the electronic permittivity was typically 6% from the measured one, and no crystal's mean error was much over 10%, except in two compounds of Eu, whose values were 20 and 51% too high."}, "notes": ["The indices and the reflectance, at normal incidence, hold well below the gap and above the vibrations, and the polarisability is by Clausius and Mossotti's relation. A single permittivity is a mean over directions, and the single index and the reflectance follow from the mean electronic permittivity. The principal indices are listed lowest first, and the birefringence is their spread.", "Tensors have x along a and y in the plane of a and b, and a Born tensor is that of the atom at its site's listed position, with a row for each direction of the field. An element's sites are numbered in the structure's order.", "The values leave out spin–orbit coupling.", "The remaining notes are on the crystal's structure and ground state.", "r²SCAN+U can choose the wrong magnetic order, or give one to a crystal that really has none.", "A U can give moments to a compound with one d electron that really has none, as it does the metal SrVO₃, and VO₂, whose ions really pair."], "caution": "Some of these results are doubtful; see the notes after them.", "structure": {"cell": {"a": 5.1, "b": 9.128, "c": 5.693, "beta": 91.74}, "sites": [["Ba", "2a", 0, 0, 0], ["V", "2b", 0, 0.3397, 0.5], ["W", "2b", 0, 0.6646, 0.5], ["O", "4c", 0.1089, 0.5034, 0.3118], ["O", "4c", 0.2036, 0.8009, 0.3105], ["O", "4c", 0.2041, 0.1997, 0.302]], "relaxed_in": "r²SCAN+U (U = 1 eV on V and 3 eV on W)", "starting_structure": "a calculated one from the Alexandria database"}, "values": {"electronic_permittivity": 4.07, "refractive_index": 2.02, "principal_refractive_indices": [1.781, 2.113, 2.136], "birefringence": 0.355, "reflectance_below_the_gap": 0.114, "electronic_polarisability_Å3_per_formula_unit": 16.0, "electronic_permittivity_tensor": [[4.53, 0, 0.2], [0, 4.47, 0], [0.2, 0, 3.2]], "born_charges_e": [{"site": "Ba", "mean": 2.95, "tensor": [[2.62, 0, 0.19], [0, 2.56, 0], [0.01, 0, 3.69]]}, {"site": "V", "mean": 4.83, "tensor": [[6.37, 0, 1.12], [0, 5.88, 0], [0.49, 0, 2.24]]}, {"site": "W", "mean": 6.66, "tensor": [[7.68, 0, -0.25], [0, 8.25, 0], [0.36, 0, 4.06]]}, {"site": "O1", "mean": -2.42, "tensor": [[-1.54, 0.05, 0.71], [0.17, -4.12, -0.27], [0.57, -0.27, -1.6]]}, {"site": "O2", "mean": -2.51, "tensor": [[-3.62, -1.29, -0.43], [-1.31, -2.27, 0.52], [-0.32, 0.48, -1.64]]}, {"site": "O3", "mean": -2.3, "tensor": [[-3.18, 0.82, -0.81], [0.91, -1.95, -0.34], [-0.69, -0.34, -1.76]]}]}, "ground_state": {"method": "r²SCAN+U", "program": "dft", "energy_above_hull_meV_per_atom": 48, "magnetic_order": "ferromagnetic", "kind_of_order_is_decided_in_this_method": false}, "notes_on_the_results": {"notes": ["Where the gap without exact exchange is narrow or closed, as it is here, HSE06's electronic permittivity can be far off.", "The structure's stability wasn't tested in HSE06. In r²SCAN+U a vibration at Γ is imaginary, at 79i cm⁻¹.", "The remaining notes are on the crystal's structure and ground state.", "The magnetic order is undecided, since the lowest states are too close to rank with confidence."]}, "run_times": {"this_property": ["HSE06 single point (9 atoms, 60 k-points, spin-polarised): 3.8 min on 16 vCPUs (AMD EPYC).", "HSE06 DFPT permittivity and Born charges with their ground state (9 atoms, 60 k-points, further k-points of its own for the field's response, spin-polarised): 2.6 min on 32 vCPUs (AMD EPYC).", "Together these used 2.4 vCPU-hours."]}}